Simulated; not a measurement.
{"formula": "CdCN2", "space_group": "R-3m", "property": "elastic stiffness", "method": {"name": "r²SCAN, from the stresses under strains of about 1% with the atoms relaxed, at 0 K", "program": "dft", "known_error": "In our tests of r²SCAN on semiconductors and insulators without moments, the bulk modulus was typically 6% from the measured one (167 crystals), and the shear modulus 4%, mostly too high (57)."}, "notes": ["The constants are the independent ones, in Voigt's notation, with x along a and y in the plane of a and b.", "The first three moduli are a polycrystal's, as Hill's means of Reuss's and Voigt's bounds, and they give the sound speeds and the Debye temperature. The hydrostatic bulk modulus is a single crystal's, in the limit of zero pressure. The minimum conductivity is Cahill's estimate of what vibrations alone would carry in the same solid fully disordered, at high temperature, and isn't the crystal's.", "An elastically stable crystal can still have unstable vibrations.", "The remaining notes are on the crystal's structure and ground state.", "The gap in r²SCAN is typically 20 to 30% too narrow, by our tests."], "caution": "Some of these results are doubtful; see the notes after them.", "values": {"bulk_modulus_GPa": 98.7, "shear_modulus_GPa": 23.6, "young_modulus_GPa": 65.6, "poisson_ratio": 0.39, "elastically_stable": true, "elastic_constants_GPa": {"C11": 121, "C12": 61.4, "C13": 80.7, "C33": 270, "C44": 10.2, "C14": -0.6}, "density_g_per_cm3": 4.79, "hydrostatic_bulk_modulus_GPa": 90.9, "bulk_modulus_bounds_GPa": [90.9, 106], "shear_modulus_bounds_GPa": [17.8, 29.4], "universal_anisotropy_index": 3.4, "bulk_over_shear_modulus": 4.18, "young_moduli_along_x_y_z_GPa": [83.0, 83.0, 198], "linear_compressibilities_along_x_y_z_per_TPa": [5.21, 5.21, 0.59], "longitudinal_sound_speed_km_per_s": 5.21, "transverse_sound_speed_km_per_s": 2.22, "mean_sound_speed_km_per_s": 2.51, "debye_temperature_K": 316, "minimum_lattice_thermal_conductivity_W_per_m_K": 0.96}, "structure": {"cell": {"a": 3.547, "c": 14.548}, "sites": [["Cd", "3a", 0, 0, 0], ["C", "3b", 0, 0, 0.5], ["N", "6c", 0, 0, 0.4156]], "relaxed_in": "r²SCAN", "starting_structure": "a measured one from the Crystallography Open Database"}, "ground_state": {"method": "r²SCAN", "program": "dft", "energy_above_hull_meV_per_atom": 0, "magnetic_order": "none"}, "notes_on_the_results": {"notes": ["The crystal is so anisotropic that its polycrystal's shear modulus, and what follows from that, is only a rough guide."]}, "run_times": {"this_property": ["r²SCAN relaxation in a fixed cell for the elastic constants, 5 runs (4 atoms, 320 k-points): from 3 s (1 step) to 31 s (6 steps) on 4 vCPUs (Intel Xeon), summing to 97 s."]}}